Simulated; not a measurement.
{"formula": "C12H19Cl3O2", "space_group": "P2_1", "property": "orbital make-up of the electronic states", "method": {"name": "r²SCAN+rVV10, with Löwdin's projections of the states", "program": "our DFT code", "known_error": "In our tests on 61 crystals, our DFT code and VASP agreed within 0.05 eV on a centre and 1 point on a share nine times in ten, but another choice of orbitals often changes a share by 10 to 60% of itself, and typically moves a centre by 0.1 eV, or by 0.3 for an early metal's d and 0.7 for a metal's p."}, "notes": ["Our DFT code projects the states on free atoms' orbitals, made orthogonal by Löwdin's method, and our own script averages over energy, so counts and shares are approximate.", "A shell's centre is the mean energy of the middle 80% of its filled states, over all its element's atoms, and its marks are the means around their 10% and 90% points. Its count includes its share of the bonds, so a formally empty shell has one too.", "What a shell has below the lowest energy that is counted, as in the 2s bands of N, O and F, is left out, so its count can be short.", "Energies are from the valence-band top, and states are counted down to −12 eV. A shell may have gaps between its marks, so its centre is a mean and needn't be a level. Weight in a distant band can pull a mark far out, and the centre too.", "The shares of the highest filled and the lowest empty state are means over any states that are degenerate with them. Those within 0.3 eV can differ, since a flatter band nearby can outweigh that state.", "The rest of the states lies in shells that aren't named, such as most elements' outer s, or in no orbital, as between the atoms.", "The remaining notes are on the crystal's structure and ground state.", "In a crystal of molecules, the gap in r²SCAN+rVV10 was typically 35 to 45% narrower than by G₀W₀ in our tests."], "values": {"filled_shells": {"C 2p": {"electrons_per_atom": 2.9, "centre_eV": -3.34, "lower_mark_eV": -7.7, "upper_mark_eV": -0.5}, "H 1s": {"electrons_per_atom": 0.8, "centre_eV": -3.73, "lower_mark_eV": -9.8, "upper_mark_eV": -0.7}, "O 2p": {"electrons_per_atom": 4.4, "centre_eV": -3.13, "lower_mark_eV": -7.3, "upper_mark_eV": -0.2}, "Cl 3p": {"electrons_per_atom": 5.0, "centre_eV": -2.18, "lower_mark_eV": -6.0, "upper_mark_eV": -0.6}}, "shares_within_0.3_eV_of_the_valence_band_top_percent": {"C 2p": 51, "O 2p": 24, "H 1s": 12, "Cl 3p": 11, "the rest": 2}, "shares_within_0.3_eV_of_the_conduction_band_bottom_percent": {"Cl 3p": 33, "C 2p": 28, "O 2p": 12, "H 1s": 1, "the rest": 26}, "shares_of_the_highest_filled_state_percent": {"C 2p": 55, "O 2p": 23, "H 1s": 13, "Cl 3p": 8, "the rest": 2}, "shares_of_the_lowest_empty_state_percent": {"Cl 3p": 37, "C 2p": 23, "O 2p": 8, "H 1s": 1, "the rest": 31}}, "structure": {"cell": {"a": 9.487, "b": 5.862, "c": 12.893, "beta": 107.02}, "sites": [["C", "2a", 0.0145, -0.0026, 0.265], ["C", "2a", 0.0373, 0.3271, 0.8262], ["C", "2a", 0.1094, 0.1203, 0.7927], ["C", "2a", 0.107, 0.5613, 0.6847], ["C", "2a", 0.1587, 0.3826, 0.0134], ["C", "2a", 0.1753, 0.3517, 0.6467], ["C", "2a", 0.2281, 0.5722, 0.494], ["C", "2a", 0.2309, 0.1875, 0.7427], ["C", "2a", 0.2942, 0.4126, 0.59], ["C", "2a", 0.2945, 0.5, 0.0937], ["C", "2a", 0.345, 0.1971, 0.5441], ["C", "2a", 0.4286, 0.528, 0.6676], ["H", "2a", 0.0223, 0.0264, 0.7336], ["H", "2a", 0.0579, 0.1476, 0.2348], ["H", "2a", 0.0516, 0.7795, 0.1406], ["H", "2a", 0.0612, 0.6785, 0.6172], ["H", "2a", 0.1067, 0.9171, 0.3259], ["H", "2a", 0.0862, 0.2639, 0.5851], ["H", "2a", 0.1304, 0.4954, 0.4373], ["H", "2a", 0.1512, 0.0061, 0.8621], ["H", "2a", 0.1964, 0.7369, 0.5197], ["H", "2a", 0.1932, 0.6551, 0.7448], ["H", "2a", 0.2519, 0.1103, 0.4873], ["H", "2a", 0.2763, 0.0329, 0.7177], ["H", "2a", 0.3086, 0.6057, 0.45], ["H", "2a", 0.321, 0.2679, 0.8054], ["H", "2a", 0.4006, 0.0762, 0.6072], ["H", "2a", 0.4003, 0.6897, 0.6985], ["H", "2a", 0.423, 0.244, 0.4999], ["H", "2a", 0.4816, 0.42, 0.7369], ["H", "2a", 0.5109, 0.5642, 0.6256], ["O", "2a", 0.0832, 0.2478, 0.0432], ["O", "2a", 0.1492, 0.4449, 0.9139], ["Cl", "2a", 0.2926, 0.4577, 0.2289], ["Cl", "2a", 0.2983, 0.7963, 0.0677], ["Cl", "2a", 0.4524, 0.3644, 0.0723]], "relaxed_in": "r²SCAN+rVV10", "starting_structure": "a measured one from the Crystallography Open Database"}, "ground_state": {"method": "r²SCAN+rVV10", "program": "our DFT code", "energy_above_hull_meV_per_atom": 145, "magnetic_order": "none"}, "notes_on_the_results": {"notes": ["The remaining notes are on the crystal's structure and ground state.", "Its volume ends 5% smaller than in the measured structure from which it began. The calculation leaves out thermal and zero-point expansion."]}, "run_times": {"this_property": ["Our DFT code, r²SCAN+rVV10 single point with density of states (72 atoms, 45 k-points, 300-point k-mesh for the density of states): 4.3 min on 16 vCPUs (Intel Xeon)."]}}